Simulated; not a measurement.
{"formula": "AlTi2O5", "space_group": "Cmcm", "property": "magnetic ordering temperature, exchange couplings and magnons", "method": {"name": "r²SCAN+U (U = 1.4 eV on Ti) fit to collinear orders' energies, with a classical Monte Carlo", "program": "The DFT code and UppASD 6.0.2", "known_error": "On oxides and fluorides with a U it was mostly too low, and came within a quarter of the measured ordering temperature for 7 of 9 in our first test but only 1 of 11 in a second, where it gave 0.1 to 2 times the measured one, and it was far too high for a ferromagnetic iodide."}, "notes": ["These values belong to the calculated collinear order, which may well not be the real one, and another order would have others.", "The couplings are from the energies of collinear orders, with the relaxed crystal held. 22 runs were made, in cells of up to 32 atoms. The k-meshes have 54 to 108 points.", "The model leaves out anisotropy, which can hold a collinear order against a small gain.", "The Curie–Weiss temperature is much rougher than an ordering temperature, and can have the wrong sign where couplings compete.", "A coupling's neighbours are the number of such pairs that an atom of its first site has, on average.", "With the same couplings, quantum spins S would have mean-field and Curie–Weiss temperatures (S + 1)/S times as large as these classical ones.", "With a U the couplings and magnons may still be too strong. Classical spins order too low, which can hide that in the temperature.", "The remaining notes are on the crystal's structure and ground state.", "r²SCAN+U can choose the wrong magnetic order, or give one to a crystal that really has none.", "A U can give moments to a compound with one d electron that really has none, as it does the metal SrVO₃, and VO₂, whose ions really pair."], "caution": "Some of these results are doubtful; see the notes after them.", "structure": {"cell": {"a": 3.714, "b": 9.852, "c": 9.541}, "sites": [["Al", "4c", 0, 0.1889, 0.25], ["Ti", "8f", 0, 0.1312, 0.5737], ["O", "4c", 0, 0.7397, 0.25], ["O", "8f", 0, 0.0558, 0.1165], ["O", "8f", 0, 0.3128, 0.085]], "relaxed_in": "r²SCAN+U (U = 1.4 eV on Ti)", "starting_structure": "a calculated one from the Alexandria database"}, "values": {"curie_temperature_K": null, "mean_field_temperature_K": null, "curie_weiss_temperature_K": 389, "model_keeps_the_order": false, "magnon_bandwidth_meV": null, "mean_spins_with_what_they_induce_μB": {"Ti": 0.5}, "chief_couplings": [{"pair": "Ti–Ti", "distance_Å": 2.94, "neighbours": 1, "J_meV": 37.5}, {"pair": "Ti–Ti", "distance_Å": 3.3, "neighbours": 2, "J_meV": 1.5}, {"pair": "Ti–Ti", "distance_Å": 3.36, "neighbours": 1, "J_meV": 100.4}, {"pair": "Ti–Ti", "distance_Å": 5.43, "neighbours": 2, "J_meV": -17.0}, {"pair": "Ti–Ti", "distance_Å": 6.18, "neighbours": 1, "J_meV": -6.4}]}, "ground_state": {"method": "r²SCAN+U", "program": "dft", "energy_above_hull_meV_per_atom": 34, "magnetic_order": "ferromagnetic", "kind_of_order_is_decided_in_this_method": false}, "notes_on_the_results": {"notes": ["They are fitted to E = −Σ J e·e over pairs of unit vectors, so a positive J favours parallel spins. There are 13 couplings, out to 7.2 Å, which take in those of longer bonds. Of the couplings, 8 are too small to tell from none, and taken as none. The fit has no separate term for one bond within that reach. The fit misses the energies by 2.3 meV per spin, where those energies span 140 meV per spin. So large a misfit could hide weak couplings that matter, so the results are rough.", "All of one atom's couplings add up to: Ti +101 meV.", "Cooled in UppASD, the model ends in a spiral or canted state, 6.8 meV per spin below this order. That gain is 11.9% of the cooled state's energy. In that state the Ti–Ti pairs at 2.94 Å that are parallel in this order have a mean cosine of +0.35, and the Ti–Ti pairs at 5.43 Å that are parallel in this order have a mean cosine of 0.00.", "In a classical Monte Carlo (UppASD) the cooled state orders at 29 K, against 442 K in mean field. Since that state isn't the collinear order that was calculated, neither of its temperatures is given as a value. Its couplings of over a twentieth of the strongest join the spins only into chains. The Monte Carlo's figure then rests on what little holds the order together, and on the shape of the sample that was simulated, so it isn't given as a value. Whether and where the real crystal orders would also depend on quantum fluctuations and on the anisotropy, which is left out.", "The remaining notes are on the crystal's structure and ground state.", "The magnetic order is undecided, since the lowest states are too close to rank with confidence."]}, "run_times": {"this_property": ["r²SCAN+U single point, 3 runs (16 atoms, 108 k-points, spin-polarised): 19 to 39 s each on 4 vCPUs (AMD EPYC), summing to 91 s.", "r²SCAN+U single point, 19 runs (spin-polarised): from 19 s (16 atoms, 108 k-points) to 1.7 min (32 atoms, 60 k-points) on 16 vCPUs, summing to 12 min.", "UppASD, classical Heisenberg Monte Carlo temperature scan with the model's ground state (4 spins and 14 couplings per cell, supercells of some thousands of spins): 36 s on 16 vCPUs (AMD EPYC).", "Together these used 3.5 vCPU-hours."]}}